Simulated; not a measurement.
{"formula": "Ta6C3N", "space_group": "R3", "property": "surface energy and work function", "of": {"face": "(0 0 0 1)", "terminations": ["half a plane of C, with N at 0.22 Å beneath it as cut", "half a plane of C, with 3 Ta at 1.15 Å, C at 2.30 Å and C at 2.49 Å beneath it as cut"]}, "method": {"name": "r²SCAN on a slab", "program": "dft", "known_error": "In our r²SCAN tests, work functions were 0.2 eV too low on average and up to 0.7 (37 faces of 16 crystals), and five elements' mean surface energies within 21% of measurement; compounds' are untested."}, "notes": ["The surface stress is rough: in our test on one face of a metal, it went from 0.8 to 1.9 N/m with the mesh and the thickness.", "The cut leaves half of one plane on each side, and a face that ends in a whole plane can have very different values.", "The cut breaks 35.6 Ta–Ta (3.07 to 3.10 Å), 11.9 Ta–C (2.16 to 2.23 Å) and 11.9 Ta–N (2.23 Å) bonds per nm², for the two new faces together.", "The slab's two sides differ, so its energy and stress are their means, and any pair of numbers is in the order of the terminations.", "The slab is bare and stoichiometric. A learned potential (PET-OMat) chose its cut and starting positions, from which r²SCAN relaxed it, with its middle held. A reconstruction may have been missed, and no other thickness was tried.", "The values leave out spin–orbit coupling."], "structure": {"cell": {"a": 5.401, "c": 15.026}, "sites": [["Ta", "9b", 0, 0.3268, 0], ["Ta", "9b", 0.0081, 0.6688, 0.1668], ["C", "3a", 0, 0, 0.0898], ["C", "3a", 0, 0, 0.4104], ["C", "3a", 0, 0, 0.9098], ["N", "3a", 0, 0, 0.5913]], "relaxed_in": "r²SCAN", "starting_structure": "a calculated one from the Alexandria database", "slab": {"atoms": 60, "thickness_A": 15.0, "surface_cell": {"a": 5.4, "b": 9.35, "gamma": 90.0}}}, "values": {"mean_surface_energy_J_per_m2": 3.21, "work_function_eV": [5.14, 5.0], "mean_tensile_surface_stress_averaged_over_directions_N_per_m": -0.2, "outer_atoms_move_out_from_slab_middle_A": [{"C": -0.31}, {"C": -0.17}]}, "ground_state": {"method": "r²SCAN", "program": "dft", "energy_above_hull_meV_per_atom": 74, "magnetic_order": "none"}, "notes_on_the_results": {"notes": ["Another cut of this face gives 3.23 J/m², as the mean of its two sides."]}, "run_times": {"this_property": ["The learned potential PET-OMat, first guess at the structure, which DFT may not use (10 atoms): 8 s on 4 vCPUs (AMD EPYC).", "The learned potential PET-OMat, screening and relaxations of candidate slabs, 3 runs (at most 112 atoms): from 44 s (1 face) to 6.2 min (14 faces) on 16 vCPUs (AMD EPYC), summing to 8.2 min.", "r²SCAN relaxation in a fixed cell, 5 runs (cell with vacuum): from 17 s (30 atoms, 49 k-points, 5 steps) to 6.2 min (70 atoms, 21 k-points, 7 steps) on 16 vCPUs, summing to 13 min.", "r²SCAN single point, 9 runs: from 21 s (30 atoms, 100 k-points, cell with vacuum) to 2.1 min (60 atoms, 60 k-points, cell with vacuum) on 16 vCPUs, summing to 12 min.", "Together these used 9.0 vCPU-hours.", "These runs were for 5 cuts of its faces together."]}}